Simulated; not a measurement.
{"formula": "Cu3As0.5Sb0.5Se4", "space_group": "I-42m", "property": "random alloy", "of": {"alloy": "Cu3As1-xSbxSe4", "x": 0.5}, "method": {"name": "r²SCAN on a special quasirandom cell of 128 atoms, at 0 K and without the entropy of mixing", "program": "The DFT code, and icet 4.0 for the arrangement", "known_error": "We have no test on such alloys, and in our tests on eight alloys of two metals, the mixing energy missed the measured or fitted one by 17 meV per atom on average, and by 48 in Cu–Au."}, "notes": ["In our tests two codes' mixing energies differed by up to 1.3 meV per atom, which here would be 0.04 eV in the interaction parameter.", "Neither end member was found to have moments, and the cell was calculated without spin.", "The distances are means over each shared site's 4 nearest atoms."], "values": {"mixing_energy_meV_per_atom": 1.2, "interaction_parameter_eV_per_shared_site": 0.04, "formation_energy_eV_per_atom": -0.212, "density_g_per_cm3": 5.7, "volume_Å3_per_atom": 22.01, "volume_above_vegards_law_percent": 0.0, "mean_nearest_neighbour_distances_Å": {"As–Se": 2.47, "Sb–Se": 2.6}}, "structure": {"cell": {"a": 5.614, "c": 11.174}, "sites": [["Cu", "2a", 0, 0, 0], ["Cu", "4d", 0, 0.5, 0.25], [{"As": 0.5, "Sb": 0.5}, "2b", 0, 0, 0.5], ["Se", "8i", 0.2398, 0.2398, 0.1313]], "relaxed_in": "r²SCAN", "starting_structure": "one between the relaxed Cu3AsSe4 and Cu3SbSe4, both begun in the structure of Cu3AsSe4, which is a calculated one from the Materials Project"}, "ground_state": {"method": "r²SCAN", "program": "dft", "energy_above_hull_meV_per_atom": 1}, "notes_on_the_results": {"notes": ["The mixing energy takes the end members on the cell's own k-points, and would be 1.3 meV per atom with them on their usual meshes. In our tests on small cells of metals, the k-points left errors of up to 4 meV per atom in the mixing energy.", "The structure is the supercell's average, in Cu3AsSe4's symmetry, and the atoms lie up to 0.09 Å from its sites. A learned potential took the relaxation's first steps, and DFT finished it.", "The formation energy is relative to fcc Cu, black As (not its usual form), rhombohedral Sb and trigonal Se."]}, "run_times": {"this_property": ["r²SCAN single point, 5 runs (8 atoms): from 17 s to 47 s (both of those: 200 k-points, spin-polarised, light settings) on 4 vCPUs, summing to 2.1 min.", "r²SCAN relaxation (8 atoms, 245 k-points, 3 steps): 28 s on 4 vCPUs (Intel Xeon Platinum 8488C).", "r²SCAN single point with band energies, 4 runs (8 atoms, 245 k-points): from 11 s (bands at 12 k-points) to 47 s (bands at 392 k-points) on 4 vCPUs, summing to 99 s.", "The learned potential PET-MAD, first guess at the structure, which DFT may not use (8 atoms): 13 s on 4 vCPUs (AMD EPYC).", "r²SCAN single point, 5 runs (8 atoms): from 9 s (200 k-points, light settings) to 22 s (600 k-points) on 4 vCPUs (AMD EPYC), summing to 75 s.", "r²SCAN single point, 3 runs: from 43 s (8 atoms, 960 k-points) to 15 min (128 atoms, 60 k-points) on 16 vCPUs (AMD EPYC), summing to 16 min.", "r²SCAN relaxation (8 atoms, 200 k-points, 3 steps): 15 s on 4 vCPUs (AMD EPYC).", "r²SCAN relaxation (128 atoms, 3×3×3 k-mesh, 4 steps): 10 min on 16 vCPUs (AMD EPYC).", "r²SCAN single point with band energies, 3 runs (8 atoms, 245 k-points): from 11 s (bands at 8 k-points) to 27 s (bands at 114 k-points) on 4 vCPUs (AMD EPYC), summing to 50 s.", "r²SCAN single point with band energies (8 atoms, 245 k-points, bands at 392 k-points): 23 s on 16 vCPUs (AMD EPYC).", "The learned potential PET-MAD, relaxations of the shaken end members, with the choice of their supercell, 2 runs: 78 s (96 atoms) and 79 s (128 atoms) on 4 vCPUs (AMD EPYC).", "HSE06 single point with band energies, 2 runs (8 atoms, bands at 2 k-points): 28 s (75 k-points) and 40 s (5×5×5 k-mesh) on 16 vCPUs (AMD EPYC).", "icet and the learned potential PET-MAD, search for a special quasirandom structure, and its relaxation to start DFT from (128 atoms): 57 s on 4 vCPUs (AMD EPYC).", "Together these used 8.2 vCPU-hours.", "Its runs, timed or not, include those on its pure end members."]}}